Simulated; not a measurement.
{"property": "core-level binding energies and their shifts (XPS)", "surface": "Si(100)-(2×1), with one OH and one H on each dimer, and every OH on the same side of the row", "species": "acetone (acetone), after a reaction on the surface. It has become C3H7O (with H from the slab, bonded to the surface's Si). Within the slab 1 Si–H bond opened.", "structure_from": "r²SCAN+rVV10 in our DFT code relaxed it, after a search with a learned potential. That search was for the whole adsorbate and met this product on the way, so other products may lie lower, and the barrier to it wasn't calculated. In that functional it lies at -1.71 eV from the clean slab and the free adsorbate.", "series": ["Core levels of the products of the adsorption of aldehydes and ketones on Si(100)-(2×1), with one OH and one H on each dimer, and every OH on the same side of the row, changing the groups on the carbonyl", "Core levels of the products of the adsorption of acetone on Si(100), changing how the surface is ended"], "slab": "The slab was cut from the bulk crystal, with 7 atomic layers and an H-capped back. The lowest 2 layers and their H are held. The best arrangements from annealing with the learned potential PET-MAD-S were at most 0.01 eV lower in DFT. Here its cell has 56 Si, 30 H, 5 O and 3 C in all, on 1.18 nm², which makes 0.85 of the added species per nm². The clean face is metastable, as a rearranged form of a slab of 84 atoms lies about 0.8 eV lower in r²SCAN+rVV10.", "definition": "A binding energy is the energy that takes one electron out of that atom's core shell, with the other electrons relaxed and the nuclei held, as in the main line of an X-ray photoelectron spectrum (XPS). It counts from the clean face's vacuum level, with the substrate's own lines held where they are on the clean face, as spectra are aligned in practice. A measured spectrum counts from the sample's Fermi level, and so lies several eV lower, so it's the distances between the lines here, the substrate's included, that compare with one. A shift is this line less the other, so that a positive one is a higher binding energy. Its initial-state part is the change in the depth of the shell's Kohn–Sham level without a hole, and its final-state part is the rest, which is negative where the hole is better screened. Satellites, multiplets and vibrations are left out.", "method": "Plane-wave PAW DFT in VASP 6.6.1, in r²SCAN, HSE06 and PBEsol, all on that one structure, with a cutoff of 450 eV, real-space projectors, Gaussian smearing of 0.05 eV, a shifted 2×2 mesh, and the Coulomb kernel cut off across the vacuum. The PAW files are Si_GW, H, O and C. Each energy is the difference of two self-consistent total energies, with and without the hole (ΔSCF). The hole is spherical and has no spin, and the rest of the core is frozen. The runs have no spin. The electron leaves the slab. Our own classical correction turns the thin slab, with a hole in every cell, into a thick solid with one hole. It treats the hole as a charge in a layered dielectric (after Komsa and Pasquarello, Phys. Rev. Lett. 110, 095505, 2013), whose permittivity is the slab's own answer to a field in r²SCAN. With a hole the bands' fillings are held, with few or no empty bands, so VASP's warnings of too few bands and of their order are expected. The energy is minimised until a step gains under 3 meV, or for at most 16 steps (twice, if those still gain over 30), in PBEsol from the ground state's orbitals, and then in each other functional from the last one's. That aims at the state which grows out of the ground state, though where the hole pulls an empty level down, electrons can drift into it. HSE06 took one point of that mesh, plus r²SCAN's change from there to the whole mesh. Charges are Bader's, from critic2, and count the hole's own. They're only a rough guide to a shift, since a hole makes its atom's basin swell, and the border between two atoms of one element moves easily. So a species' gain of Bader electrons overstates what the hole draws from the slab, most of all where its atom is bonded to the surface. A bond here is a distance within about 0.4 Å of the sum of two covalent radii.", "scale": "The calculation gives only differences, so each functional is made to match one measured line of each element, which no shift depends on: O 1s at 539.9 eV in H2O gas (as given by Ozaki et al., 2016); C 1s at 290.84 eV in CH4 gas (as given by Wang and Chong, 2025); Si 2p3/2 at 107.1 eV in SiH4 gas (our estimate from the 107.3 eV that Ozaki et al., 2016 give for Si 2p, which we take for the doublet's centre).", "known_errors": "Our lab check was on bare and ended faces of Si, Ge, diamond and SiC, small organic molecules on Si and Ge, and bare III–V faces. r²SCAN missed 31 measured shifts between two lines of one element in one sample by 0.12 eV on average, or 25% of their mean size (HSE06 by 0.12 eV and PBEsol by 0.14 eV), and by 0.6 at most, and had the right sign in 24 of the 25 of 0.2 eV or more. It missed 6 distances between lines of unlike elements by 0.17 eV on average, or 0.06% (HSE06 by 0.16 eV and PBEsol by 0.24 eV), and by 0.3 at most. In a change of those from one species or surface to another it missed by 0.23 eV, or 25% of the changes' mean size. That met our own marks. On the molecules by which we chose the PAW files, r²SCAN's shifts differed on average from those of all-electron PySCF, whose whole core relaxes, by 0.03 eV for O (2%; 8 molecules; 0.05 eV in the final-state part alone), 0.05 eV for C (1%; 10 molecules; 0.03 eV in the final-state part alone) and 0.18 eV for Si (7%; 6 molecules; 0.11 eV in the final-state part alone). In tests on a few insulators and semiconductors, a line moved by 0.03 eV on average and 0.16 at most with the holes twice as far apart, at the same coverage (21 holes, in PBEsol); by 0.03 eV on average and 0.10 at most with a thicker slab (9 holes, in PBEsol); by 0.01 eV on average and 0.08 at most with a finer k-mesh (15 holes, in PBEsol); by 0.03 eV on average and 0.13 at most with a cutoff of 600 eV and exact projectors (9 holes, in r²SCAN). No shift of a surface species from a free molecule was checked against measurements, and such a one also has the error of the face's vacuum level. The lines are for this coverage, and include the field of the species in the other cells. In three PBEsol tests outside metals, a quarter of the coverage moved a line by 0.14 to 0.37 eV, or 14 to 27% of the species' change to the vacuum level. A line also depends on its structure: bonds 0.02 Å shorter moved one molecule's Hf 4f by 0.22 eV.", "substrate": {"about": "Its own lines are of a hole on one atom near the clean slab's middle, which is only 6 Å under its outermost atoms, moved by their initial-state shifts to the mean of that element's atoms there.", "binding_energy_eV": {"Si 2p3/2": {"r²SCAN": 103.57, "HSE06": 103.68, "PBEsol": 103.71}}, "standard_deviation_of_those_atoms'_levels_in_r²SCAN_eV": {"Si": 0.15}, "electronic_permittivity_in_the_slab's_middle_in_r²SCAN": 11.4, "change_of_the_vacuum_level_from_the_clean_face's_in_r²SCAN_eV": -0.09}, "lines": [{"line": "O 1s", "atom": "O1", "which_is": "O in C3H7O, bonded to C, and to Si of the surface", "atoms_like_it_with_itself": 1, "bond_lengths_ang": {"C": [1.44], "surface Si": [1.65]}, "height_over_the_clean_face's_outermost_heavy_atom_ang": 0.1, "binding_energy_eV": {"r²SCAN": 535.81, "HSE06": 535.78, "PBEsol": 535.88}, "shifts": [{"from": "free acetone's O bonded to C", "eV": {"r²SCAN": -1.97, "HSE06": -2.01, "PBEsol": -2.0}, "initial-state_part_in_r²SCAN_eV": 0.38, "final-state_part_in_r²SCAN_eV": -2.35}], "in_r²SCAN": {"bader_charge_without_and_with_the_hole_e": [-1.39, -0.81], "species'_gain_of_bader_electrons_with_the_hole": 0.22, "correction_for_the_hole's_images_already_included_eV": 2.69}}, {"line": "C 1s", "atom": "C2", "which_is": "C in C3H7O, bonded to H, O and 2 C", "atoms_like_it_with_itself": 1, "bond_lengths_ang": {"H": [1.1], "O": [1.44], "C": [1.51, 1.52]}, "height_over_the_clean_face's_outermost_heavy_atom_ang": 0.6, "binding_energy_eV": {"r²SCAN": 290.64, "HSE06": 290.7, "PBEsol": 290.62}, "shifts": [{"from": "free acetone's C bonded to O and 2 C", "eV": {"r²SCAN": -3.06, "HSE06": -3.13, "PBEsol": -3.08}, "initial-state_part_in_r²SCAN_eV": -0.89, "final-state_part_in_r²SCAN_eV": -2.17}], "in_r²SCAN": {"bader_charge_without_and_with_the_hole_e": [0.51, -0.58], "species'_gain_of_bader_electrons_with_the_hole": 0.17, "correction_for_the_hole's_images_already_included_eV": 2.85}}, {"line": "C 1s", "atom": "C3", "which_is": "C in C3H7O, bonded to 3 H and C", "atoms_like_it_with_itself": 2, "bond_lengths_ang": {"H": [1.09, 1.09, 1.09], "C": [1.52]}, "height_over_the_clean_face's_outermost_heavy_atom_ang": 1.1, "binding_energy_eV": {"r²SCAN": 289.08, "HSE06": 289.09, "PBEsol": 289.06}, "shifts": [{"from": "free acetone's C bonded to 3 H and C", "eV": {"r²SCAN": -2.05, "HSE06": -2.07, "PBEsol": -2.08}, "initial-state_part_in_r²SCAN_eV": -0.44, "final-state_part_in_r²SCAN_eV": -1.61}], "in_r²SCAN": {"bader_charge_without_and_with_the_hole_e": [0.06, -1.08], "species'_gain_of_bader_electrons_with_the_hole": 0.12, "correction_for_the_hole's_images_already_included_eV": 2.97}}, {"line": "Si 2p3/2", "atom": "Si4", "which_is": "surface Si bonded to 3 Si, and to O of the species", "atoms_like_it_with_itself": 1, "bond_lengths_ang": {"Si": [2.37, 2.37, 2.41], "species O": [1.65]}, "height_over_the_clean_face's_outermost_heavy_atom_ang": -1.5, "binding_energy_eV": {"r²SCAN": 104.31, "HSE06": 104.42, "PBEsol": 104.36}, "shifts": [{"from": "the substrate's own line", "eV": {"r²SCAN": 0.74, "HSE06": 0.74, "PBEsol": 0.65}, "initial-state_part_in_r²SCAN_eV": 0.38, "final-state_part_in_r²SCAN_eV": 0.36}], "in_r²SCAN": {"bader_charge_without_and_with_the_hole_e": [0.96, -0.23], "correction_for_the_hole's_images_already_included_eV": 2.42}}], "agreement_of_the_functionals": {"shifts_whose_sign_they_agree_on": 4, "shifts_whose_sign_they_disagree_on": 0, "their_mean_span": "0.06 eV, or 3% of the shifts' mean size"}, "clean_face's_top_atoms'_binding_energies_in_r²SCAN_eV": ["O bonded to H and Si, 0.0 Å deep: 536.60", "Si bonded to O and 3 Si, 1.5 Å deep: 104.55", "Si bonded to H and 3 Si, 1.5 Å deep: 103.77", "Si bonded to 4 Si, 2.8 Å deep: 103.48"], "structure": {"about": "In Å, with z along the outward normal. The atoms with lines are numbered, and the rest of the species and the slab's nearest atoms follow.", "cell_ang": [[10.872, 0.0, 0.0], [0.0, 10.872, 0.0], [0.0, 0.0, 23.0]], "atoms": ["O1 0.00 0.00 0.00", "C2 0.98 -0.95 0.46", "C3 0.27 -2.16 1.02", "Si4 -0.29 0.25 -1.61", "H 1.61 -1.26 -0.39", "C 1.86 -0.25 1.49", "H 1.24 0.09 2.32", "H 2.61 -0.94 1.88", "H 2.36 0.60 1.05", "H 0.99 -2.86 1.45", "H -0.29 -2.68 0.24", "H -0.43 -1.85 1.80", "Si 1.55 1.12 -2.83", "Si -1.16 -1.58 -2.82", "Si -2.01 1.94 -1.64", "H 2.86 2.59 -0.23", "H -2.65 -2.88 -0.23", "O 3.13 -3.20 -0.05", "H 3.75 -2.61 0.40", "H 0.79 5.65 0.40", "O 0.23 5.02 -0.08", "Si 3.53 -3.55 -1.63", "Si -2.97 -2.51 -1.64", "H -1.92 2.69 0.49", "O -2.56 2.28 -0.10", "Si -2.45 -0.30 -4.32", "Si 0.26 2.41 -4.31", "Si 2.47 2.93 -1.64"]}, "run_times": ["the ground state of a slab in VASP, in PBEsol and then r²SCAN, with its answer to a field (94 atoms): 450 s on 16 vCPUs (AMD EPYC).", "the ground state of a slab in VASP, in PBEsol and then r²SCAN and then HSE06 (94 atoms): 530 s on 16 vCPUs (Intel Xeon).", "a core hole of a slab in VASP, in PBEsol and then r²SCAN, 4 runs (94 atoms): 253 to 378 s each on 16 vCPUs (AMD EPYC, Intel Xeon).", "a core hole of a slab in VASP, in PBEsol and then r²SCAN and then HSE06, 4 runs (94 atoms): 293 to 357 s each on 16 vCPUs (AMD EPYC, Intel Xeon)."]}